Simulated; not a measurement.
{"material": "amorphous Si₀.₆Ti₀.₄O₁.₇₁N₀.₁₉ on 4H-SiC", "family": "amorphous insulators on GaN and silicon carbide", "design": {"channel": "4H-SiC", "host": "Si", "guest": "Ti", "share": 0.4, "nitrogen": 0.1}, "what": "one periodic stack of amorphous Si₀.₆Ti₀.₄O₁.₇₁N₀.₁₉ and 4H-SiC(0001), with two interfaces", "formula": "Ti14C120H24N8O70Si141", "method": "Quenched from the melt with the learned potential PET-MAD, and partly relaxed in r²SCAN with the channel's inner planes held. The barriers use this stack's line-up, HSE06 edges for the channel, and dielectric-dependent PBE0 edges for the vibrating glass. The channel is two mirrored halves, whose backs are capped with hydrogen and face each other across a gap.", "check_against_measurements": {"summary": "Barriers for holes were compared with 18 photoemission values from three groups, mostly of simple oxides on GaN. A change of insulator within one group's values was 0.63 eV off, against 1.03 eV for predicting no change, but among the metal oxides alone it was hardly better than predicting no change. Barriers for electrons failed the same check (1.6 eV off, no better than no change), and oxynitrides, the interface's own dipole and the other properties are unchecked.", "properties": {"barrier for holes": {"bar": "missed, with an error in a change of 0.63 eV, where 0.5 was allowed and predicting no change gives 1.03", "least_change_taken_as_resolved": "0.65 eV"}}, "failed": {"barrier for electrons": "an error in a change of 1.63 eV, against a bar of 0.50 and 1.60 for predicting no change"}}, "known_limit": "Against 12 measured cases on GaN and SiC, ten of this method's conduction edges were within about 0.8 eV, as often high as low. MgO's was about 3 eV too low, and that of an oxide of Al and Ti 1.5 eV too high. So a change in the barrier for electrons between insulators was no better than predicting none.", "caveats": ["By our own rule, a cell is partly crystallised if its cations' strongest Bragg peak is over half a perfect crystal's. Glassy ones have 0.15 to 0.4 of it, and some lie between.", "The hybrid's gaps of these glasses can miss those of real films by about 2 eV either way. Silica's is 9.9 eV against a measured 8.9 (Afanas'ev and Stesmans, 2000), and MgO's barriers on GaN are 2.3 eV for holes and 0.1 for electrons, against a measured 1.2 and 2.8 (Supardan and colleagues, 2019)."], "against_photoemission": "This very pair wasn't compared. In the check's SiO₂ on 4H-SiC, the insulator's conduction edge over the channel's valence edge is 0.13 eV above one group's measured value, and the barrier for holes is 0.88 eV above one group's measured value. Nitrogen moves the valence edge, and this design may miss by another amount.", "quench_ps": 13.8, "partly_crystallised": false, "strongest_bragg_peak_of_the_cations": 0.216, "barriers_ev": {"electrons": 0.913, "holes": 1.956}, "r2scan_gap_at_one_k_point_ev": 1.268, "largest_force_left_ev_angstrom": 0.429, "structure_from_learned_potential": {"lattice_angstrom": [[9.228, 5.328, 0.0], [-9.228, 5.328, 0.0], [0.0, 0.0, 44.79]], "sites_fractional": [["Si", 0.9978, 0.5049, 0.6121], ["Si", 0.1691, 0.8365, 0.6112], ["Si", 0.006, 0.0057, 0.6111], ["Si", 0.166, 0.3349, 0.6096], ["Si", 0.3342, 0.6701, 0.6119], ["Si", 0.334, 0.1737, 0.6084], ["Si", 0.4979, 0.5073, 0.6129], ["Si", 0.6643, 0.8472, 0.6136], ["Si", 0.4976, 0.0109, 0.6119], ["Si", 0.6655, 0.3394, 0.6102], ["Si", 0.8343, 0.6729, 0.612], ["Si", 0.8381, 0.1748, 0.6109], ["C", 0.167, 0.6686, 0.5981], ["C", 0.3322, 0.0047, 0.5967], ["C", 0.1667, 0.1703, 0.5954], ["C", 0.333, 0.5038, 0.5975], ["C", 0.4972, 0.8409, 0.5983], ["C", 0.5011, 0.3425, 0.5968], ["C", 0.6661, 0.6757, 0.6001], ["C", 0.8362, 0.005, 0.5987], ["C", 0.6684, 0.172, 0.5977], ["C", 0.8324, 0.5052, 0.5976], ["C", 0.0017, 0.8371, 0.598], ["C", 0.0021, 0.3408, 0.5974], ["Si", 0.1668, 0.6666, 0.5557], ["Si", 0.3331, 0.0002, 0.555], ["Si", 0.1665, 0.1669, 0.5544], ["Si", 0.3335, 0.5006, 0.5554], ["Si", 0.4994, 0.8348, 0.5559], ["Si", 0.5004, 0.3357, 0.5551], ["Si", 0.6663, 0.6684, 0.5565], ["Si", 0.8335, 0.0003, 0.5559], ["Si", 0.6668, 0.1672, 0.5555], ["Si", 0.8331, 0.5008, 0.5555], ["Si", 0.0003, 0.8339, 0.5556], ["Si", 0.0003, 0.3349, 0.5553], ["C", 0.1667, 0.5, 0.5417], ["C", 0.3333, 0.8333, 0.5417], ["C", 0.1667, 1.0, 0.5417], ["C", 0.3333, 0.3333, 0.5417], ["C", 0.5, 0.6667, 0.5417], ["C", 0.5, 0.1667, 0.5417], ["C", 0.6667, 0.5, 0.5417], ["C", 0.8333, 0.8333, 0.5417], ["C", 0.6667, 1.0, 0.5417], ["C", 0.8333, 0.3333, 0.5417], ["C", 0.0, 0.6667, 0.5417], ["C", 0.0, 0.1667, 0.5417], ["Si", 0.1667, 0.5, 0.4994], ["Si", 0.3333, 0.8333, 0.4994], ["Si", 0.1667, 1.0, 0.4994], ["Si", 0.3333, 0.3333, 0.4994], ["Si", 0.5, 0.6667, 0.4994], ["Si", 0.5, 0.1667, 0.4994], ["Si", 0.6667, 0.5, 0.4994], ["Si", 0.8333, 0.8333, 0.4994], ["Si", 0.6667, 1.0, 0.4994], ["Si", 0.8333, 0.3333, 0.4994], ["Si", 0.0, 0.6667, 0.4994], ["Si", 0.0, 0.1667, 0.4994], ["C", 0.1667, 0.6667, 0.4853], ["C", 0.3333, 0.0, 0.4853], ["C", 0.1667, 0.1667, 0.4853], ["C", 0.3333, 0.5, 0.4853], ["C", 0.5, 0.8333, 0.4853], ["C", 0.5, 0.3333, 0.4853], ["C", 0.6667, 0.6667, 0.4853], ["C", 0.8333, 0.0, 0.4853], ["C", 0.6667, 0.1667, 0.4853], ["C", 0.8333, 0.5, 0.4853], ["C", 0.0, 0.8333, 0.4853], ["C", 0.0, 0.3333, 0.4853], ["Si", 0.1667, 0.6667, 0.4432], ["Si", 0.3333, 0.0, 0.4432], ["Si", 0.1667, 0.1667, 0.4432], ["Si", 0.3333, 0.5, 0.4432], ["Si", 0.5, 0.8333, 0.4432], ["Si", 0.5, 0.3333, 0.4432], ["Si", 0.6667, 0.6667, 0.4432], ["Si", 0.8333, 0.0, 0.4432], ["Si", 0.6667, 0.1667, 0.4432], ["Si", 0.8333, 0.5, 0.4432], ["Si", 0.0, 0.8333, 0.4432], ["Si", 0.0, 0.3333, 0.4432], ["C", 1.0, 0.5, 0.4293], ["C", 0.1667, 0.8333, 0.4293], ["C", 0.0, 0.0, 0.4293], ["C", 0.1667, 0.3333, 0.4293], ["C", 0.3333, 0.6667, 0.4293], ["C", 0.3333, 0.1667, 0.4293], ["C", 0.5, 0.5, 0.4293], ["C", 0.6667, 0.8333, 0.4293], ["C", 0.5, 1.0, 0.4293], ["C", 0.6667, 0.3333, 0.4293], ["C", 0.8333, 0.6667, 0.4293], ["C", 0.8333, 0.1667, 0.4293], ["Si", 1.0, 0.5, 0.387], ["Si", 0.1667, 0.8333, 0.387], ["Si", 0.0, 0.0, 0.387], ["Si", 0.1667, 0.3333, 0.387], ["Si", 0.3333, 0.6667, 0.387], ["Si", 0.3333, 0.1667, 0.387], ["Si", 0.5, 0.5, 0.387], ["Si", 0.6667, 0.8333, 0.387], ["Si", 0.5, 1.0, 0.387], ["Si", 0.6667, 0.3333, 0.387], ["Si", 0.8333, 0.6667, 0.387], ["Si", 0.8333, 0.1667, 0.387], ["C", 0.1667, 0.6667, 0.3729], ["C", 0.3333, 0.0, 0.3729], ["C", 0.1667, 0.1667, 0.3729], ["C", 0.3333, 0.5, 0.3729], ["C", 0.5, 0.8333, 0.3729], ["C", 0.5, 0.3333, 0.3729], ["C", 0.6667, 0.6667, 0.3729], ["C", 0.8333, 0.0, 0.3729], ["C", 0.6667, 0.1667, 0.3729], ["C", 0.8333, 0.5, 0.3729], ["C", 0.0, 0.8333, 0.3729], ["C", 0.0, 0.3333, 0.3729], ["H", 0.1667, 0.6667, 0.349], ["H", 0.3333, 0.0, 0.349], ["H", 0.1667, 0.1667, 0.349], ["H", 0.3333, 0.5, 0.349], ["H", 0.5, 0.8333, 0.349], ["H", 0.5, 0.3333, 0.349], ["H", 0.6667, 0.6667, 0.349], ["H", 0.8333, 0.0, 0.349], ["H", 0.6667, 0.1667, 0.349], ["H", 0.8333, 0.5, 0.349], ["H", 0.0, 0.8333, 0.349], ["H", 0.0, 0.3333, 0.349], ["Si", 0.0018, 0.5015, 0.001], ["Si", 0.1717, 0.8375, 0.0008], ["Si", 0.9955, 0.9986, 0.9989], ["Si", 0.1732, 0.338, 0.0058], ["Si", 0.3358, 0.6723, 0.0002], ["Si", 0.3392, 0.1667, 0.9991], ["Si", 0.4931, 0.4971, 0.9971], ["Si", 0.6668, 0.8379, 0.9988], ["Si", 0.4998, 0.9991, 0.0007], ["Si", 0.6626, 0.3335, 0.9989], ["Si", 0.8395, 0.6643, 0.9972], ["Si", 0.8353, 0.1658, 0.9993], ["C", 0.1676, 0.6683, 0.0143], ["C", 0.3357, 0.0021, 0.0154], ["C", 0.1682, 0.1664, 0.012], ["C", 0.3344, 0.5058, 0.0152], ["C", 0.5014, 0.8341, 0.015], ["C", 0.499, 0.3344, 0.0139], ["C", 0.6691, 0.6667, 0.0105], ["C", 0.8342, 0.0012, 0.0148], ["C", 0.6691, 0.1686, 0.0129], ["C", 0.8327, 0.4983, 0.0138], ["C", 0.001, 0.8345, 0.0128], ["C", 0.0019, 0.3336, 0.0136], ["Si", 0.1671, 0.6675, 0.0563], ["Si", 0.3342, 0.0006, 0.0566], ["Si", 0.167, 0.166, 0.0562], ["Si", 0.3341, 0.5016, 0.057], ["Si", 0.5004, 0.8335, 0.0564], ["Si", 0.5003, 0.3336, 0.0557], ["Si", 0.6675, 0.6664, 0.0545], ["Si", 0.8327, 0.9995, 0.0562], ["Si", 0.6669, 0.1669, 0.0556], ["Si", 0.8325, 0.5, 0.0559], ["Si", 0.9992, 0.8331, 0.0556], ["Si", 0.9999, 0.3332, 0.0567], ["C", 0.1667, 0.5, 0.0701], ["C", 0.3333, 0.8333, 0.0701], ["C", 0.1667, 1.0, 0.0701], ["C", 0.3333, 0.3333, 0.0701], ["C", 0.5, 0.6667, 0.0701], ["C", 0.5, 0.1667, 0.0701], ["C", 0.6667, 0.5, 0.0701], ["C", 0.8333, 0.8333, 0.0701], ["C", 0.6667, 1.0, 0.0701], ["C", 0.8333, 0.3333, 0.0701], ["C", 0.0, 0.6667, 0.0701], ["C", 0.0, 0.1667, 0.0701], ["Si", 0.1667, 0.5, 0.1124], ["Si", 0.3333, 0.8333, 0.1124], ["Si", 0.1667, 1.0, 0.1124], ["Si", 0.3333, 0.3333, 0.1124], ["Si", 0.5, 0.6667, 0.1124], ["Si", 0.5, 0.1667, 0.1124], ["Si", 0.6667, 0.5, 0.1124], ["Si", 0.8333, 0.8333, 0.1124], ["Si", 0.6667, 1.0, 0.1124], ["Si", 0.8333, 0.3333, 0.1124], ["Si", 0.0, 0.6667, 0.1124], ["Si", 0.0, 0.1667, 0.1124], ["C", 0.1667, 0.6667, 0.1265], ["C", 0.3333, 0.0, 0.1265], ["C", 0.1667, 0.1667, 0.1265], ["C", 0.3333, 0.5, 0.1265], ["C", 0.5, 0.8333, 0.1265], ["C", 0.5, 0.3333, 0.1265], ["C", 0.6667, 0.6667, 0.1265], ["C", 0.8333, 0.0, 0.1265], ["C", 0.6667, 0.1667, 0.1265], ["C", 0.8333, 0.5, 0.1265], ["C", 0.0, 0.8333, 0.1265], ["C", 0.0, 0.3333, 0.1265], ["Si", 0.1667, 0.6667, 0.1687], ["Si", 0.3333, 0.0, 0.1687], ["Si", 0.1667, 0.1667, 0.1687], ["Si", 0.3333, 0.5, 0.1687], ["Si", 0.5, 0.8333, 0.1687], ["Si", 0.5, 0.3333, 0.1687], ["Si", 0.6667, 0.6667, 0.1687], ["Si", 0.8333, 0.0, 0.1687], ["Si", 0.6667, 0.1667, 0.1687], ["Si", 0.8333, 0.5, 0.1687], ["Si", 0.0, 0.8333, 0.1687], ["Si", 0.0, 0.3333, 0.1687], ["C", 1.0, 0.5, 0.1826], ["C", 0.1667, 0.8333, 0.1826], ["C", 0.0, 0.0, 0.1826], ["C", 0.1667, 0.3333, 0.1826], ["C", 0.3333, 0.6667, 0.1826], ["C", 0.3333, 0.1667, 0.1826], ["C", 0.5, 0.5, 0.1826], ["C", 0.6667, 0.8333, 0.1826], ["C", 0.5, 1.0, 0.1826], ["C", 0.6667, 0.3333, 0.1826], ["C", 0.8333, 0.6667, 0.1826], ["C", 0.8333, 0.1667, 0.1826], ["Si", 1.0, 0.5, 0.2249], ["Si", 0.1667, 0.8333, 0.2249], ["Si", 0.0, 0.0, 0.2249], ["Si", 0.1667, 0.3333, 0.2249], ["Si", 0.3333, 0.6667, 0.2249], ["Si", 0.3333, 0.1667, 0.2249], ["Si", 0.5, 0.5, 0.2249], ["Si", 0.6667, 0.8333, 0.2249], ["Si", 0.5, 1.0, 0.2249], ["Si", 0.6667, 0.3333, 0.2249], ["Si", 0.8333, 0.6667, 0.2249], ["Si", 0.8333, 0.1667, 0.2249], ["C", 0.1667, 0.6667, 0.2389], ["C", 0.3333, 0.0, 0.2389], ["C", 0.1667, 0.1667, 0.2389], ["C", 0.3333, 0.5, 0.2389], ["C", 0.5, 0.8333, 0.2389], ["C", 0.5, 0.3333, 0.2389], ["C", 0.6667, 0.6667, 0.2389], ["C", 0.8333, 0.0, 0.2389], ["C", 0.6667, 0.1667, 0.2389], ["C", 0.8333, 0.5, 0.2389], ["C", 0.0, 0.8333, 0.2389], ["C", 0.0, 0.3333, 0.2389], ["H", 0.1667, 0.6667, 0.2628], ["H", 0.3333, 0.0, 0.2628], ["H", 0.1667, 0.1667, 0.2628], ["H", 0.3333, 0.5, 0.2628], ["H", 0.5, 0.8333, 0.2628], ["H", 0.5, 0.3333, 0.2628], ["H", 0.6667, 0.6667, 0.2628], ["H", 0.8333, 0.0, 0.2628], ["H", 0.6667, 0.1667, 0.2628], ["H", 0.8333, 0.5, 0.2628], ["H", 0.0, 0.8333, 0.2628], ["H", 0.0, 0.3333, 0.2628], ["O", 0.1467, 0.4567, 0.8808], ["O", 0.8405, 0.1466, 0.8525], ["O", 0.2019, 0.2162, 0.6972], ["Ti", 0.2319, 0.2451, 0.8163], ["O", 0.7532, 0.4886, 0.698], ["O", 0.3699, 0.3704, 0.7918], ["O", 0.6484, 0.3312, 0.9629], ["Si", 0.4994, 0.7899, 0.7229], ["N", 0.0471, 0.7188, 0.7038], ["O", 0.8822, 0.8299, 0.8019], ["O", 0.8395, 0.0145, 0.912], ["O", 0.5567, 0.4688, 0.7395], ["Ti", 0.5515, 0.4948, 0.781], ["O", 0.553, 0.212, 0.9086], ["O", 0.1864, 0.8467, 0.9646], ["O", 0.0041, 0.3288, 0.6965], ["O", 0.1789, 0.826, 0.6473], ["N", 0.4144, 0.8577, 0.7009], ["O", 0.4836, 0.5186, 0.6499], ["Ti", 0.804, 0.3947, 0.7763], ["O", 0.9716, 0.9971, 0.9625], ["Ti", 0.8702, 0.0185, 0.8712], ["Si", 0.3011, 0.4649, 0.8737], ["O", 0.346, 0.6634, 0.6487], ["O", 0.3766, 0.9596, 0.7753], ["Ti", 0.2348, 0.8403, 0.6863], ["Si", 0.6248, 0.386, 0.7211], ["O", 0.0552, 0.0632, 0.8632], ["O", 0.9237, 0.507, 0.8594], ["Si", 0.3897, 0.7597, 0.8478], ["Si", 0.8446, 0.9769, 0.7249], ["O", 0.9055, 0.094, 0.7512], ["Ti", 0.0885, 0.5879, 0.8824], ["O", 0.6088, 0.4848, 0.9176], ["Si", 0.3167, 0.1568, 0.714], ["O", 0.6419, 0.3324, 0.6466], ["Ti", 0.5795, 0.97, 0.6759], ["O", 0.6045, 0.6687, 0.8004], ["Si", 0.8347, 0.0097, 0.9481], ["O", 0.7473, 0.8634, 0.8476], ["O", 0.1586, 0.3405, 0.7447], ["O", 0.2751, 0.4831, 0.6923], ["Si", 0.2564, 0.0102, 0.7744], ["O", 0.485, 0.988, 0.9645], ["Ti", 0.9916, 0.2719, 0.7709], ["O", 0.2307, 0.0739, 0.8047], ["Si", 0.9402, 0.5703, 0.9413], ["O", 0.7537, 0.6236, 0.8423], ["O", 0.8698, 0.652, 0.961], ["Ti", 0.4934, 0.0714, 0.8781], ["O", 0.8037, 0.2433, 0.7957], ["O", 0.8219, 0.4421, 0.92], ["O", 0.9806, 0.4355, 0.7617], ["Si", 0.9846, 0.7754, 0.7329], ["O", 0.6714, 0.4396, 0.7945], ["O", 0.4347, 0.7557, 0.7561], ["O", 0.2351, 0.0038, 0.6971], ["Ti", 0.4907, 0.8186, 0.939], ["Si", 0.9101, 0.6356, 0.8445], ["Si", 0.8672, 0.1881, 0.6825], ["O", 0.8531, 0.1614, 0.9628], ["O", 0.3486, 0.6906, 0.9639], ["Si", 0.4807, 0.5191, 0.9276], ["O", 0.9819, 0.5074, 0.6485], ["O", 0.6703, 0.9099, 0.7245], ["O", 0.0021, 0.4981, 0.9649], ["O", 0.3073, 0.141, 0.749], ["Si", 0.1545, 0.3494, 0.7101], ["N", 0.4858, 0.2516, 0.6992], ["Ti", 0.9089, 0.5891, 0.6752], ["O", 0.1656, 0.3091, 0.646], ["Si", 0.4948, 0.2049, 0.6628], ["O", 0.242, 0.7344, 0.8638], ["O", 0.6476, 0.879, 0.649], ["O", 0.9002, 0.8607, 0.7228], ["O", 0.7068, 0.1484, 0.6928], ["O", 0.3316, 0.0468, 0.8613], ["Si", 0.6488, 0.3625, 0.927], ["O", 0.0166, 0.7821, 0.8628], ["O", 0.8703, 0.6454, 0.7566], ["O", 0.5224, 0.9245, 0.8552], ["Si", 0.1831, 0.1759, 0.6596], ["O", 0.1908, 0.9837, 0.9134], ["Si", 0.4105, 0.5878, 0.6719], ["O", 0.4087, 0.6237, 0.8581], ["O", 0.0436, 0.0277, 0.6474], ["O", 0.2868, 0.3428, 0.8504], ["O", 0.6089, 0.1876, 0.8465], ["O", 0.6091, 0.966, 0.7957], ["Ti", 0.3224, 0.9899, 0.9412], ["O", 0.6919, 0.3156, 0.7434], ["O", 0.5179, 0.6824, 0.6987], ["N", 0.4924, 0.0445, 0.6504], ["Ti", 0.6898, 0.103, 0.8268], ["O", 0.4269, 0.9218, 0.912], ["N", 0.6729, 0.8738, 0.9612], ["Ti", 0.1481, 0.9655, 0.8752], ["O", 0.8945, 0.0575, 0.6924], ["O", 0.3573, 0.7494, 0.8119], ["Si", 0.7375, 0.7469, 0.8238], ["O", 0.9728, 0.6452, 0.8099], ["O", 0.3406, 0.1445, 0.9631], ["Si", 0.9597, 0.7512, 0.7859], ["O", 0.5154, 0.6855, 0.9185], ["N", 0.4394, 0.4703, 0.9625], ["O", 0.3504, 0.4246, 0.9041], ["N", 0.098, 0.865, 0.7627], ["O", 0.8569, 0.1901, 0.6466], ["N", 0.3383, 0.1869, 0.6468], ["Si", 0.4462, 0.8587, 0.7851], ["O", 0.8474, 0.6754, 0.6483], ["O", 0.0767, 0.2554, 0.8037], ["O", 0.0695, 0.6612, 0.9179]]}, "structure_after_r2scan": {"lattice_angstrom": [[9.228, 5.328, 0.0], [-9.228, 5.328, 0.0], [0.0, 0.0, 44.79]], "sites_fractional": [["Si", 0.9946, 0.4989, 0.6128], ["Si", 0.1669, 0.8311, 0.6117], ["Si", 0.0033, 0.0005, 0.6114], ["Si", 0.1645, 0.3298, 0.6102], ["Si", 0.3311, 0.6637, 0.6123], ["Si", 0.3322, 0.1678, 0.6089], ["Si", 0.4955, 0.5018, 0.6132], ["Si", 0.662, 0.8406, 0.6137], ["Si", 0.4958, 0.0047, 0.612], ["Si", 0.6627, 0.3332, 0.6111], ["Si", 0.8313, 0.6672, 0.6127], ["Si", 0.8365, 0.1689, 0.6117], ["C", 0.1645, 0.6634, 0.5985], ["C", 0.3303, 0.9997, 0.5969], ["C", 0.1652, 0.1658, 0.5957], ["C", 0.3308, 0.4988, 0.5977], ["C", 0.4948, 0.835, 0.5985], ["C", 0.4993, 0.3375, 0.5974], ["C", 0.664, 0.6705, 0.6002], ["C", 0.8339, 0.0001, 0.5988], ["C", 0.6675, 0.1677, 0.5982], ["C", 0.8296, 0.4999, 0.5981], ["C", 0.9993, 0.8321, 0.5985], ["C", 0.0001, 0.3356, 0.598], ["Si", 0.1663, 0.6656, 0.556], ["Si", 0.3326, 0.9993, 0.5552], ["Si", 0.1664, 0.1663, 0.5546], ["Si", 0.3329, 0.4997, 0.5556], ["Si", 0.4988, 0.8337, 0.556], ["Si", 0.5001, 0.335, 0.5554], ["Si", 0.6661, 0.6675, 0.5566], ["Si", 0.8333, 0.9995, 0.5561], ["Si", 0.667, 0.1666, 0.5558], ["Si", 0.8325, 0.4998, 0.5558], ["Si", 0.9999, 0.833, 0.5559], ["Si", 0.0002, 0.3342, 0.5557], ["C", 0.1667, 0.5, 0.5417], ["C", 0.3333, 0.8333, 0.5417], ["C", 0.1667, 1.0, 0.5417], ["C", 0.3333, 0.3333, 0.5417], ["C", 0.5, 0.6667, 0.5417], ["C", 0.5, 0.1667, 0.5417], ["C", 0.6667, 0.5, 0.5417], ["C", 0.8333, 0.8333, 0.5417], ["C", 0.6667, 1.0, 0.5417], ["C", 0.8333, 0.3333, 0.5417], ["C", 0.0, 0.6667, 0.5417], ["C", 0.0, 0.1667, 0.5417], ["Si", 0.1667, 0.5, 0.4994], ["Si", 0.3333, 0.8333, 0.4994], ["Si", 0.1667, 1.0, 0.4994], ["Si", 0.3333, 0.3333, 0.4994], ["Si", 0.5, 0.6667, 0.4994], ["Si", 0.5, 0.1667, 0.4994], ["Si", 0.6667, 0.5, 0.4994], ["Si", 0.8333, 0.8333, 0.4994], ["Si", 0.6667, 1.0, 0.4994], ["Si", 0.8333, 0.3333, 0.4994], ["Si", 0.0, 0.6667, 0.4994], ["Si", 0.0, 0.1667, 0.4994], ["C", 0.1667, 0.6667, 0.4853], ["C", 0.3333, 0.0, 0.4853], ["C", 0.1667, 0.1667, 0.4853], ["C", 0.3333, 0.5, 0.4853], ["C", 0.5, 0.8333, 0.4853], ["C", 0.5, 0.3333, 0.4853], ["C", 0.6667, 0.6667, 0.4853], ["C", 0.8333, 0.0, 0.4853], ["C", 0.6667, 0.1667, 0.4853], ["C", 0.8333, 0.5, 0.4853], ["C", 0.0, 0.8333, 0.4853], ["C", 0.0, 0.3333, 0.4853], ["Si", 0.1667, 0.6667, 0.4432], ["Si", 0.3333, 0.0, 0.4432], ["Si", 0.1667, 0.1667, 0.4432], ["Si", 0.3333, 0.5, 0.4432], ["Si", 0.5, 0.8333, 0.4432], ["Si", 0.5, 0.3333, 0.4432], ["Si", 0.6667, 0.6667, 0.4432], ["Si", 0.8333, 0.0, 0.4432], ["Si", 0.6667, 0.1667, 0.4432], ["Si", 0.8333, 0.5, 0.4432], ["Si", 0.0, 0.8333, 0.4432], ["Si", 0.0, 0.3333, 0.4432], ["C", 1.0, 0.5, 0.4293], ["C", 0.1667, 0.8333, 0.4293], ["C", 0.0, 0.0, 0.4293], ["C", 0.1667, 0.3333, 0.4293], ["C", 0.3333, 0.6667, 0.4293], ["C", 0.3333, 0.1667, 0.4293], ["C", 0.5, 0.5, 0.4293], ["C", 0.6667, 0.8333, 0.4293], ["C", 0.5, 1.0, 0.4293], ["C", 0.6667, 0.3333, 0.4293], ["C", 0.8333, 0.6667, 0.4293], ["C", 0.8333, 0.1667, 0.4293], ["Si", 1.0, 0.5, 0.387], ["Si", 0.1667, 0.8333, 0.387], ["Si", 0.0, 0.0, 0.387], ["Si", 0.1667, 0.3333, 0.387], ["Si", 0.3333, 0.6667, 0.387], ["Si", 0.3333, 0.1667, 0.387], ["Si", 0.5, 0.5, 0.387], ["Si", 0.6667, 0.8333, 0.387], ["Si", 0.5, 1.0, 0.387], ["Si", 0.6667, 0.3333, 0.387], ["Si", 0.8333, 0.6667, 0.387], ["Si", 0.8333, 0.1667, 0.387], ["C", 0.1667, 0.6667, 0.3729], ["C", 0.3333, 0.0, 0.3729], ["C", 0.1667, 0.1667, 0.3729], ["C", 0.3333, 0.5, 0.3729], ["C", 0.5, 0.8333, 0.3729], ["C", 0.5, 0.3333, 0.3729], ["C", 0.6667, 0.6667, 0.3729], ["C", 0.8333, 0.0, 0.3729], ["C", 0.6667, 0.1667, 0.3729], ["C", 0.8333, 0.5, 0.3729], ["C", 0.0, 0.8333, 0.3729], ["C", 0.0, 0.3333, 0.3729], ["H", 0.1667, 0.6667, 0.349], ["H", 0.3333, 0.0, 0.349], ["H", 0.1667, 0.1667, 0.349], ["H", 0.3333, 0.5, 0.349], ["H", 0.5, 0.8333, 0.349], ["H", 0.5, 0.3333, 0.349], ["H", 0.6667, 0.6667, 0.349], ["H", 0.8333, 0.0, 0.349], ["H", 0.6667, 0.1667, 0.349], ["H", 0.8333, 0.5, 0.349], ["H", 0.0, 0.8333, 0.349], ["H", 0.0, 0.3333, 0.349], ["Si", 0.0015, 0.499, 0.001], ["Si", 0.1711, 0.8354, 0.0007], ["Si", 0.9965, 0.9965, 0.9993], ["Si", 0.1816, 0.3401, 0.0028], ["Si", 0.3356, 0.6703, 0.0011], ["Si", 0.3383, 0.1641, 0.9989], ["Si", 0.4854, 0.4896, 0.998], ["Si", 0.6675, 0.8355, 0.9988], ["Si", 0.5004, 0.9976, 0.0009], ["Si", 0.6637, 0.3298, 0.0], ["Si", 0.8375, 0.6613, 0.9979], ["Si", 0.8379, 0.1639, 0.9988], ["C", 0.1667, 0.6667, 0.0143], ["C", 0.3357, 0.0003, 0.0153], ["C", 0.1688, 0.1649, 0.0118], ["C", 0.3352, 0.5064, 0.0165], ["C", 0.5027, 0.8335, 0.015], ["C", 0.4994, 0.3314, 0.0141], ["C", 0.6659, 0.6622, 0.0101], ["C", 0.8347, 0.9991, 0.0148], ["C", 0.6709, 0.166, 0.013], ["C", 0.8327, 0.496, 0.0142], ["C", 0.0007, 0.8322, 0.0129], ["C", 0.0062, 0.3323, 0.0125], ["Si", 0.167, 0.6672, 0.0562], ["Si", 0.334, 0.0002, 0.0565], ["Si", 0.1671, 0.1665, 0.0558], ["Si", 0.3333, 0.5013, 0.0574], ["Si", 0.5006, 0.8333, 0.0564], ["Si", 0.5, 0.3328, 0.0558], ["Si", 0.6666, 0.6655, 0.0544], ["Si", 0.8328, 0.9992, 0.0562], ["Si", 0.6674, 0.1662, 0.0556], ["Si", 0.8326, 0.4995, 0.056], ["Si", 0.9994, 0.8328, 0.0556], ["Si", 0.0012, 0.333, 0.056], ["C", 0.1667, 0.5, 0.0701], ["C", 0.3333, 0.8333, 0.0701], ["C", 0.1667, 1.0, 0.0701], ["C", 0.3333, 0.3333, 0.0701], ["C", 0.5, 0.6667, 0.0701], ["C", 0.5, 0.1667, 0.0701], ["C", 0.6667, 0.5, 0.0701], ["C", 0.8333, 0.8333, 0.0701], ["C", 0.6667, 1.0, 0.0701], ["C", 0.8333, 0.3333, 0.0701], ["C", 0.0, 0.6667, 0.0701], ["C", 0.0, 0.1667, 0.0701], ["Si", 0.1667, 0.5, 0.1124], ["Si", 0.3333, 0.8333, 0.1124], ["Si", 0.1667, 1.0, 0.1124], ["Si", 0.3333, 0.3333, 0.1124], ["Si", 0.5, 0.6667, 0.1124], ["Si", 0.5, 0.1667, 0.1124], ["Si", 0.6667, 0.5, 0.1124], ["Si", 0.8333, 0.8333, 0.1124], ["Si", 0.6667, 1.0, 0.1124], ["Si", 0.8333, 0.3333, 0.1124], ["Si", 0.0, 0.6667, 0.1124], ["Si", 0.0, 0.1667, 0.1124], ["C", 0.1667, 0.6667, 0.1265], ["C", 0.3333, 0.0, 0.1265], ["C", 0.1667, 0.1667, 0.1265], ["C", 0.3333, 0.5, 0.1265], ["C", 0.5, 0.8333, 0.1265], ["C", 0.5, 0.3333, 0.1265], ["C", 0.6667, 0.6667, 0.1265], ["C", 0.8333, 0.0, 0.1265], ["C", 0.6667, 0.1667, 0.1265], ["C", 0.8333, 0.5, 0.1265], ["C", 0.0, 0.8333, 0.1265], ["C", 0.0, 0.3333, 0.1265], ["Si", 0.1667, 0.6667, 0.1687], ["Si", 0.3333, 0.0, 0.1687], ["Si", 0.1667, 0.1667, 0.1687], ["Si", 0.3333, 0.5, 0.1687], ["Si", 0.5, 0.8333, 0.1687], ["Si", 0.5, 0.3333, 0.1687], ["Si", 0.6667, 0.6667, 0.1687], ["Si", 0.8333, 0.0, 0.1687], ["Si", 0.6667, 0.1667, 0.1687], ["Si", 0.8333, 0.5, 0.1687], ["Si", 0.0, 0.8333, 0.1687], ["Si", 0.0, 0.3333, 0.1687], ["C", 1.0, 0.5, 0.1826], ["C", 0.1667, 0.8333, 0.1826], ["C", 0.0, 0.0, 0.1826], ["C", 0.1667, 0.3333, 0.1826], ["C", 0.3333, 0.6667, 0.1826], ["C", 0.3333, 0.1667, 0.1826], ["C", 0.5, 0.5, 0.1826], ["C", 0.6667, 0.8333, 0.1826], ["C", 0.5, 1.0, 0.1826], ["C", 0.6667, 0.3333, 0.1826], ["C", 0.8333, 0.6667, 0.1826], ["C", 0.8333, 0.1667, 0.1826], ["Si", 1.0, 0.5, 0.2249], ["Si", 0.1667, 0.8333, 0.2249], ["Si", 0.0, 0.0, 0.2249], ["Si", 0.1667, 0.3333, 0.2249], ["Si", 0.3333, 0.6667, 0.2249], ["Si", 0.3333, 0.1667, 0.2249], ["Si", 0.5, 0.5, 0.2249], ["Si", 0.6667, 0.8333, 0.2249], ["Si", 0.5, 1.0, 0.2249], ["Si", 0.6667, 0.3333, 0.2249], ["Si", 0.8333, 0.6667, 0.2249], ["Si", 0.8333, 0.1667, 0.2249], ["C", 0.1667, 0.6667, 0.2389], ["C", 0.3333, 0.0, 0.2389], ["C", 0.1667, 0.1667, 0.2389], ["C", 0.3333, 0.5, 0.2389], ["C", 0.5, 0.8333, 0.2389], ["C", 0.5, 0.3333, 0.2389], ["C", 0.6667, 0.6667, 0.2389], ["C", 0.8333, 0.0, 0.2389], ["C", 0.6667, 0.1667, 0.2389], ["C", 0.8333, 0.5, 0.2389], ["C", 0.0, 0.8333, 0.2389], ["C", 0.0, 0.3333, 0.2389], ["H", 0.1667, 0.6667, 0.2628], ["H", 0.3333, 0.0, 0.2628], ["H", 0.1667, 0.1667, 0.2628], ["H", 0.3333, 0.5, 0.2628], ["H", 0.5, 0.8333, 0.2628], ["H", 0.5, 0.3333, 0.2628], ["H", 0.6667, 0.6667, 0.2628], ["H", 0.8333, 0.0, 0.2628], ["H", 0.6667, 0.1667, 0.2628], ["H", 0.8333, 0.5, 0.2628], ["H", 0.0, 0.8333, 0.2628], ["H", 0.0, 0.3333, 0.2628], ["O", 0.1485, 0.4639, 0.8892], ["O", 0.8467, 0.0905, 0.849], ["O", 0.1963, 0.1973, 0.6977], ["Ti", 0.2002, 0.1876, 0.8233], ["O", 0.7347, 0.4674, 0.7005], ["O", 0.3597, 0.3046, 0.8015], ["O", 0.6468, 0.3194, 0.9641], ["Si", 0.4869, 0.7704, 0.7239], ["N", 0.0292, 0.6882, 0.7034], ["O", 0.8592, 0.7745, 0.8045], ["O", 0.8478, 0.9989, 0.9113], ["O", 0.5315, 0.4194, 0.7438], ["Ti", 0.5279, 0.4371, 0.786], ["O", 0.5443, 0.1957, 0.9106], ["O", 0.1886, 0.8468, 0.9643], ["O", 0.9962, 0.298, 0.6986], ["O", 0.176, 0.818, 0.6478], ["N", 0.4023, 0.8397, 0.7018], ["O", 0.4781, 0.5078, 0.6502], ["Ti", 0.798, 0.3581, 0.7771], ["O", 0.9727, 0.9904, 0.9629], ["Ti", 0.8774, 0.9732, 0.8711], ["Si", 0.2818, 0.4455, 0.8765], ["O", 0.3389, 0.6516, 0.6493], ["O", 0.3581, 0.9282, 0.7761], ["Ti", 0.2193, 0.8147, 0.6869], ["Si", 0.6115, 0.354, 0.7236], ["O", 0.0641, 0.018, 0.8602], ["O", 0.9259, 0.4662, 0.8598], ["Si", 0.3845, 0.7425, 0.8493], ["Si", 0.83, 0.9456, 0.7253], ["O", 0.9044, 0.0653, 0.7509], ["Ti", 0.0831, 0.5865, 0.8838], ["O", 0.5911, 0.4651, 0.9225], ["Si", 0.3033, 0.1278, 0.7154], ["O", 0.6374, 0.3209, 0.6479], ["Ti", 0.5677, 0.9505, 0.6757], ["O", 0.5802, 0.611, 0.806], ["Si", 0.8381, 0.0024, 0.9475], ["O", 0.7398, 0.8055, 0.8531], ["O", 0.1617, 0.3203, 0.7459], ["O", 0.2674, 0.4659, 0.6931], ["Si", 0.2322, 0.9716, 0.7755], ["O", 0.4837, 0.9832, 0.9646], ["Ti", 0.9897, 0.2401, 0.7711], ["O", 0.1973, 0.0166, 0.8071], ["Si", 0.9296, 0.5633, 0.9417], ["O", 0.7393, 0.5653, 0.8448], ["O", 0.8629, 0.6465, 0.9616], ["Ti", 0.5037, 0.0581, 0.8794], ["O", 0.8014, 0.2083, 0.7961], ["O", 0.8119, 0.4347, 0.9203], ["O", 0.9761, 0.4042, 0.7628], ["Si", 0.9635, 0.7391, 0.7331], ["O", 0.6592, 0.392, 0.7965], ["O", 0.4177, 0.7273, 0.7568], ["O", 0.2179, 0.9756, 0.6986], ["Ti", 0.4917, 0.8048, 0.9394], ["Si", 0.8978, 0.583, 0.8437], ["Si", 0.8598, 0.1615, 0.6832], ["O", 0.8541, 0.1536, 0.9621], ["O", 0.3476, 0.6864, 0.9649], ["Si", 0.4551, 0.4894, 0.9302], ["O", 0.9744, 0.495, 0.6493], ["O", 0.6577, 0.8863, 0.7278], ["O", 0.9957, 0.494, 0.9648], ["O", 0.2833, 0.1055, 0.7505], ["Si", 0.1519, 0.3294, 0.7113], ["N", 0.4741, 0.2211, 0.7009], ["Ti", 0.885, 0.5625, 0.6753], ["O", 0.1665, 0.3023, 0.6466], ["Si", 0.4892, 0.1897, 0.6637], ["O", 0.2477, 0.7413, 0.8663], ["O", 0.6425, 0.8659, 0.6493], ["O", 0.877, 0.823, 0.7236], ["O", 0.6996, 0.1235, 0.6936], ["O", 0.3522, 0.0418, 0.8586], ["Si", 0.6403, 0.3477, 0.9286], ["O", 0.0088, 0.7325, 0.861], ["O", 0.8501, 0.6048, 0.7561], ["O", 0.5266, 0.9032, 0.8552], ["Si", 0.1813, 0.167, 0.6598], ["O", 0.2041, 0.957, 0.9086], ["Si", 0.4009, 0.5724, 0.6721], ["O", 0.3931, 0.6019, 0.8604], ["O", 0.0399, 0.0211, 0.6477], ["O", 0.2318, 0.3163, 0.8528], ["O", 0.6402, 0.1715, 0.8511], ["O", 0.5945, 0.9363, 0.7962], ["Ti", 0.329, 0.9873, 0.9413], ["O", 0.6852, 0.2832, 0.744], ["O", 0.5082, 0.6677, 0.6989], ["N", 0.4888, 0.0326, 0.6506], ["Ti", 0.6894, 0.0676, 0.8277], ["O", 0.4419, 0.913, 0.9119], ["N", 0.6746, 0.8682, 0.9609], ["Ti", 0.1664, 0.9214, 0.8706], ["O", 0.877, 0.0242, 0.6926], ["O", 0.3449, 0.725, 0.8137], ["Si", 0.7197, 0.6898, 0.8277], ["O", 0.9501, 0.5902, 0.8083], ["O", 0.3387, 0.138, 0.9627], ["Si", 0.9386, 0.7048, 0.7859], ["O", 0.4977, 0.6572, 0.9212], ["N", 0.3986, 0.4404, 0.9652], ["O", 0.3387, 0.395, 0.9045], ["N", 0.0759, 0.8241, 0.7632], ["O", 0.8567, 0.1776, 0.6476], ["N", 0.3352, 0.1758, 0.6477], ["Si", 0.4303, 0.8302, 0.7858], ["O", 0.8361, 0.6621, 0.6491], ["O", 0.0652, 0.2063, 0.8034], ["O", 0.057, 0.6587, 0.9184]]}, "definitions": "The barrier for holes is the channel's valence edge less the insulator's, and that for electrons is the insulator's conduction edge less the channel's. By our own rule, the glass's valence edge passes over one filled level for every 20 anions, which in oxides usually puts it 0.2 to 0.7 eV under the highest, and with nitrogen can put it further. Its conduction edge passes over up to as many empty levels that are spread over fewer than ten atoms.", "run_times": ["r²SCAN and HSE06 on the channel's crystal (8 atoms): 8 s on 16 vCPUs (Intel Xeon).", "melt, quench and vibrations of the glass with PET-MAD, 6 runs (116 atoms): 1,697 to 2,317 s each on 4 vCPUs (AMD EPYC, Intel Xeon).", "r²SCAN relaxation of the glass in the DFT code, 6 runs (116 atoms): 208 to 825 s each on 16 vCPUs (AMD EPYC, Intel Xeon).", "levels of the glass in the DFT code, once with HSE06 and twice with dielectric-dependent PBE0, 6 runs (116 atoms): 332 to 835 s each on 16 vCPUs (AMD EPYC, Intel Xeon).", "melt and quench of the insulator on the channel with PET-MAD, 10 runs (281 atoms): 696 to 1,962 s each on 16 vCPUs (AMD EPYC, Intel Xeon).", "r²SCAN relaxation of the stack in the DFT code, 10 runs (377 atoms): 299 to 570 s each on 16 vCPUs (Intel Xeon)."]}